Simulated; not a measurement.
{"formula": "Ca2Ru7B8", "space_group": "P4_2/m", "property": "electric field gradients and quadrupole couplings", "method": {"name": "r²SCAN", "program": "dft", "known_error": "In our tests on 74 crystals, 83 quadrupole couplings of various elements lay typically 10% from the measured ones, and within 25% four times in five, though small ones can be far off."}, "notes": ["The gradients are for atoms at rest. Vzz is the tensor's principal value of largest size. A coupling is the size of eQVzz/h, for the isotope's tabulated quadrupole moment Q (Stone, IAEA, INDC(NDS)-0833, 2021). A site's number counts its element's sites in the structure's order."], "caution": "Some of these results are doubtful; see the notes after them.", "structure": {"cell": {"a": 6.401, "c": 10.034}, "sites": [["Ca", "4j", 0.1139, 0.2666, 0], ["Ru", "2e", 0, 0, 0.25], ["Ru", "4j", 0.4059, 0.7117, 0], ["Ru", "8k", 0.2049, 0.6064, 0.2559], ["B", "4h", 0.5, 0.5, 0.159], ["B", "4i", 0, 0.5, 0.4116], ["B", "8k", 0.1021, 0.2729, 0.3324]], "relaxed_in": "r²SCAN", "starting_structure": "a guess, made by putting other elements into another crystal's structure, and relaxing or resizing it with learned potentials"}, "values": {"sites": {"Ca": {"Vzz_1e21_V_per_m2": 3.54, "asymmetry": 0.36, "isotope": "43Ca", "quadrupole_coupling_size_MHz": 3.5, "highest_NQR_line_MHz": 0.739}, "Ru1": {"Vzz_1e21_V_per_m2": 9.36, "asymmetry": 0.0, "isotope": "101Ru", "quadrupole_coupling_size_MHz": 104, "highest_NQR_line_MHz": 31.2}, "Ru2": {"Vzz_1e21_V_per_m2": 3.46, "asymmetry": 0.39, "isotope": "101Ru", "quadrupole_coupling_size_MHz": 38.5, "highest_NQR_line_MHz": 11.2}, "Ru3": {"Vzz_1e21_V_per_m2": 4.56, "asymmetry": 0.15, "isotope": "101Ru", "quadrupole_coupling_size_MHz": 50.7, "highest_NQR_line_MHz": 15.1}, "B1": {"Vzz_1e21_V_per_m2": -0.15, "asymmetry": 0.39, "Vzz_axis": "at right angles to c", "isotope": "11B", "quadrupole_coupling_size_MHz": 0.149, "highest_NQR_line_MHz": 0.076}, "B2": {"Vzz_1e21_V_per_m2": 0.65, "asymmetry": 0.85, "Vzz_axis": "at right angles to c", "isotope": "11B", "quadrupole_coupling_size_MHz": 0.642, "highest_NQR_line_MHz": 0.358}, "B3": {"Vzz_1e21_V_per_m2": 0.99, "asymmetry": 0.28, "Vzz_axis": "at 86° to its shortest bond (to B)", "isotope": "11B", "quadrupole_coupling_size_MHz": 0.971, "highest_NQR_line_MHz": 0.492}}}, "ground_state": {"method": "r²SCAN", "program": "dft", "energy_above_hull_meV_per_atom": 0, "magnetic_order": "none"}, "notes_on_the_results": {"notes": ["By Löwdin's projections, B1's p orbital along the axis of Vzz holds 0.84 electrons, and the two across it 0.85 each on average; B2's p orbital along the axis of Vzz holds 0.80 electrons, and the two across it 0.87 each on average; B3's p orbital along the axis of Vzz holds 0.79 electrons, and the two across it 0.86 each on average. These counts move charge from anions to cations, so they compare only between sites with like neighbours, and to about 0.03 electron. In our tests an imbalance of under 0.2 electron followed the gradient poorly.", "At Ca, Ru1, Ru2 and Ru3, a coarser mesh of k-points may change the gradient by up to a quarter, or by 0.04 × 10²¹ V/m² where it is small.", "Where the asymmetry is near 1, Vzz's sign and axis say little."]}, "run_times": {"this_property": ["r²SCAN single point with electric field gradients, 2 runs (34 atoms): 11 s (128 k-points) and 30 s (256 k-points) on 16 vCPUs.", "r²SCAN single point (34 atoms, 216 k-points): 22 s on 16 vCPUs (AMD EPYC).", "Together these used 17 vCPU-minutes."]}}